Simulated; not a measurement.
{"formula": "Mn3SiS2F6", "space_group": "C2", "property": "lattice thermal conductivity", "of": {"temperature_K": 600}, "method": {"name": "the phonons' Boltzmann equation with three-phonon, four-phonon and isotope scattering but none by spins, and wave-like tunnelling between branches, on forces from r²SCAN+U", "program": "The DFT code, phono3py 4.13 and FourPhonon 1.3, with our own scripts for the force constants", "known_error": "In our tests near 300 K, some in PBEsol, crystals that were too anharmonic for this method or had imaginary modes came out at 0.3 to 4 times the measured value."}, "notes": ["The crystal is taken as perfectly ordered, and any mixing of its elements on one kind of site, as in a solid solution, would usually lower the conductivity, and greatly if their masses differ widely.", "An element's sites are numbered in the order in which the structure lists them.", "Wavevectors q are in the reciprocal axes of the conventional cell.", "The remaining notes are on the crystal's structure and ground state.", "In our tests on five chlorides and bromides, the gap in r²SCAN with a U was up to 1.5 eV too narrow. We have tested no fluoride, whose gap may be several eV too narrow.", "r²SCAN+U can choose the wrong magnetic order, or give one to a crystal that really has none."], "caution": "Some of these results are doubtful; see the notes after them.", "structure": {"cell": {"a": 12.866, "b": 6.07, "c": 4.383, "beta": 94.44}, "sites": [["Mn", "2a", 0, 0, 0], ["Mn", "4c", 0.2421, 0.1639, 0.7344], ["Si", "2b", 0, 0.514, 0.5], ["S", "4c", 0.1832, 0.0255, 0.218], ["F", "4c", 0.0526, 0.7139, 0.7342], ["F", "4c", 0.0539, 0.3116, 0.7323], ["F", "4c", 0.1078, 0.512, 0.3058]], "relaxed_in": "r²SCAN+U (U = 1.7 eV on Mn)", "starting_structure": "a calculated one from the Open Quantum Materials Database"}, "values": {"conductivity_W_per_m_K": null}, "ground_state": {"method": "r²SCAN+U", "program": "dft", "energy_above_hull_meV_per_atom": 60, "magnetic_order": "ferrimagnetic"}, "notes_on_the_results": {"notes": ["The conductivity isn't settled, since at 600 K the calculated widths of its phonons are on average 9.7% of their frequencies, and we trust this perturbation theory only up to 8%. Without four-phonon scattering, whose calculated rates are unsure once they are so high, the mean width would be 5.6%. The fitted force constants give no imaginary phonon.", "The solution itself came to 0.83 W/(m K), as a mean over directions. That and the figures below may be far off, and count as no values. In our tests, crystals that were too anharmonic mostly came out at 0.4 to 0.9 times their measured conductivities, but CuI at 4 times. The force constants were fitted to the forces in 70 randomly displaced supercells, with Born charges found by perturbation theory with PBEsol+U, on the crystal as relaxed in that, with a U of 3.9 eV on Mn.", "By direction, the solution came to 0.78 W/(m K) along a, 0.68 along b and 1.03 along c.", "The forces are those of the ferrimagnetic state that was calculated, at 0 K. Its spins then have less symmetry than the crystal, so the fit averages the force constants over their domains, and misses the harmonic forces by 1.1%. Heat that the spins carry is left out, and so is their scattering of phonons. That scattering would lower the lattice's part, above all where the spins are disordered. In our test at 300 K, MnF₂, MnO and MnTe, and NiO and Fe₂O₃ with a U, came out at 0.7 to 1.4 times their measured conductivities, but Cr₂O₃ at 3.4 times.", "The heat capacity is 2.75 MJ/(m³ K). In displacements as large as classical thermal motion's, the cubic forces are 22% of the harmonic ones. The strongest bonds set that figure, which says little of a loosely held atom. Over all the modes, most of which carry little heat, the phonons' widths are on average 9.7% of their frequencies, and would be 5.6% without four-phonon scattering. Four-phonon collisions make 35% of the scattering of those that carry the heat.", "Half of the heat is carried by phonons below 65 cm⁻¹, and nine tenths below 345, in a spectrum that reaches 788 and whose widest gap runs from 502 to 661. Half is carried by free paths of over 1.6 nm, in modes that hold 1.5% of the heat capacity. Half is carried by phonons that are faster than 2.3 km/s, and half by those that live longer than 0.86 ps. These medians follow whichever modes still carry the heat, so more scattering can raise them.", "By frequency, in steps of 100 cm⁻¹ from zero, the shares of the heat are 67, 15, 6, 4, 2, 0, 1 and 5%. By branch, counted from the lowest at each wavevector, the first 6 carry 15, 28, 18, 3, 2 and 3%, and the other 30 together 31%.", "These are the 8 modes with the largest shares of the heat on this mesh of 594 wavevectors, each with its number of equivalent wavevectors, its frequency, speed and lifetime, and their joint share: branch 3 at q = (0, 0, 1/11), ×2, 36 cm⁻¹, 5.0 km/s, 3.8 ps, 3.1%; branch 2 at q = (1/3, 0, 0), ×2, 24 cm⁻¹, 2.8 km/s, 7.0 ps, 2.3%; branch 1 at q = (0, 1/9, 1/11), ×4, 21 cm⁻¹, 2.5 km/s, 6.4 ps, 2.1%; branch 1 at q = (0, 0, 1/11), ×2, 17 cm⁻¹, 2.6 km/s, 9.6 ps, 2.1%; branch 2 at q = (0, 1/9, 1/11), ×4, 26 cm⁻¹, 2.6 km/s, 4.8 ps, 1.8%; branch 3 at q = (1/3, 0, −1/11), ×2, 47 cm⁻¹, 4.2 km/s, 3.1 ps, 1.8%; branch 1 at q = (1/3, 0, 0), ×2, 22 cm⁻¹, 2.4 km/s, 7.2 ps, 1.8%; branch 3 at q = (1/3, 0, 1/11), ×2, 59 cm⁻¹, 4.6 km/s, 2.5 ps, 1.6%. The modes nearest Γ also stand for the longer waves that the mesh misses, so their shares, and those of the lowest frequencies, depend on the mesh. The four-phonon rates are sampled at random, so the lifetime and share of a mode that is scattered mostly that way can be far off.", "It would be 37% higher without four-phonon scattering, the same with one isotope of each element, and the same by relaxation times, which treat every collision as resisting the flow. Tunnelling between modes gives 47% of it, or 0.40 W/(m K), which is left out of the shares of the heat above. Our own correction for the longest sound waves, which phono3py's mesh samples poorly, gives 7% of the conductivity. In grains of 100 nm, whose walls scatter every phonon, it is 0.81 W/(m K), or 98% as much. That includes 0.40 W/(m K) of tunnelling, which was calculated again with the walls' scattering added to the modes' widths. Of the heat in those grains, tunnelling aside, half is carried below 67 cm⁻¹ and nine tenths below 369, and the lowest three branches carry 59%. With tunnelling, the conductivity within such a grain is 0.76 W/(m K) along a, 0.66 along b and 0.99 along c. Tunnelling isn't calculated again for the mean values without four-phonon scattering and with one isotope of each element, but is held at 0.40 W/(m K).", "By the fitted force constants, the lowest optical mode at Γ is 82 cm⁻¹, with 85% of its kinetic energy on Mn (71% on Mn2 and 14% on Mn1) and 12% on S; and the lowest mode of the waves that double the cell, at the zone-boundary point q = (1, 0, 0), is 45 cm⁻¹, with 60% of its kinetic energy on Mn (58% on Mn2) and 29% on F (12% on F2 and 10% on F3). A mode can be low because its atoms are heavy, so these shares needn't show which atom is held most loosely.", "At 600 K its phonons are strongly damped. Heat then also shifts their frequencies, which is left out, and can change the value by a third or more.", "A separate calculation of its harmonic spectrum, by frozen waves, found no imaginary mode at its own wavevectors.", "The remaining notes are on the crystal's structure and ground state.", "The crystal's relaxation began in space group P-3m1 with 12 atoms in the primitive cell, and didn't keep that symmetry.", "In rougher runs, whose k-points may differ, another magnetic order lies only 2.9 meV per Mn below the one that is given, and has a gap in r²SCAN+U that is about 0.7 eV wider."]}, "run_times": {"this_property": ["Drawing of randomly displaced supercells: 2 s on 4 vCPUs (AMD EPYC).", "r²SCAN+U single point, 74 runs (spin-polarised): from 10 s (72 atoms, 2 k-points) to 56 s (120 atoms, 6 k-points) on 16 vCPUs (AMD EPYC), summing to 35 min.", "PBEsol+U single point, 3 runs (spin-polarised): from 17 s (24 atoms, 40 k-points) to 33 s (24 atoms, 120 k-points) on 16 vCPUs (AMD EPYC), summing to 68 s.", "PBEsol+U relaxation (24 atoms, 40 k-points, spin-polarised, 7 steps): 48 s on 16 vCPUs (AMD EPYC).", "PBEsol+U single point with band energies, 2 runs (12 atoms, 240 k-points, spin-polarised): 17 s (bands at 29 k-points) and 39 s (bands at 185 k-points) on 16 vCPUs (AMD EPYC).", "PBEsol+U DFPT permittivity and Born charges with their ground state (12 atoms, 96 k-points, further k-points of its own for the field's response, spin-polarised): 51 s on 16 vCPUs (AMD EPYC).", "phono3py and FourPhonon, phonon Boltzmann transport with three-phonon scattering and randomly sampled four-phonon processes, after a fit of force constants to given forces (12 atoms, 594 three-phonon q-points): 7.5 min on 16 vCPUs (AMD EPYC).", "Together these used 12 vCPU-hours."]}}